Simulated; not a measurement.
{"series": "A molecule breaks one of a surface atom's bonds (the proton's relay: none; the surface: Si(111), with one H on each top Si atom; the site: 1; the bond: to *Si (a back bond); the atom's end groups: H₃; the atom's bonds to the solid: 1; the added atom: Ge)", "what_changes": "the etchant", "about": "These values are gathered from the members' own records, and the series may have further members that aren't given here. A pair of members is compared in the methods that have both. The methods disagree on it if two put it in opposite orders, each by more than any stated margin, and it's otherwise too close to tell if one is within that margin. Signs are counted likewise. A percentage is null where the mean size is within the margin. Agreement between methods doesn't show that they're right.", "quantities": [{"quantity": "the barrier from the lowest earlier minimum on the surface to the saddle, in eV", "methods_and_checks": ["Plane-wave PAW DFT on slabs in the DFT code, with no zero-point terms. A learned potential proposed the structures, r²SCAN+rVV10 converged them, and any other method is a single point on those. Where 17 saddles from the same search were set against experiments, mostly for small molecules on silicon and metals, r²SCAN+rVV10's energy from the gas was off by 0.38 eV on average (70% of their mean size), and too low in 16. Against seven measured activation energies of eliminations from silanes, halodisilanes and germanes in the gas, r²SCAN+rVV10 with zero-point terms was off by 0.18 eV on average (8%), and missed our mark on the changes between like reactions (0.28 eV off, or about 100% of their mean size). On those molecules ωB97M-V (7%) and CCSD(T) (5%) met our marks. The highest step of one atom's removal didn't predict the measured activation energies of eight whole etches of Si and SiO₂, and missed our mark. Three of those, all by halogens or their atoms, had a stage for which no path to a stable product was found, and the other five were off by 0.8 eV on average (about 80%). RPBE has no dispersion term, so can put a state that dispersion binds, as it does a large adsorbed molecule, far too high. The methods' agreement is therefore also counted without it. A value “on a cluster” is a hybrid's on the slab, corrected to the named method on a cluster that is cut from it, and so isn't independent of that hybrid's."], "members": [{"member": "HCl", "r²SCAN+rVV10": 1.6, "CCSD(T) on a cluster": 1.87, "HSE06-D3(BJ)": 1.67, "rev-vdW-DF2": 1.54, "RPBE": 1.82, "ωB97M-V": 1.76}, {"member": "HF", "r²SCAN+rVV10": 1.86, "CCSD(T) on a cluster": 2.23, "HSE06-D3(BJ)": 2.03, "rev-vdW-DF2": 1.78, "RPBE": 1.9, "ωB97M-V": 2.07}], "agreement": {"margin": 0.03, "all methods but CCSD(T) on a cluster and RPBE": {"on_each_member's_sign": {"agree": 2, "disagree": 0}, "on_each_pair's_order": {"agree": 1, "disagree": 0}}, "all methods": {"on_each_member's_sign": {"agree": 2, "disagree": 0}, "on_each_pair's_order": {"agree": 1, "disagree": 0}}, "HSE06-D3(BJ) against r²SCAN+rVV10": {"on_each_member's_sign": {"agree": 2, "disagree": 0}, "on_each_pair's_order": {"agree": 1, "disagree": 0}, "mean_difference": 0.12, "mean_absolute_difference_as_percent_of_the_mean_size": 6.9, "mean_absolute_difference_in_changes_between_members_as_percent_of_their_mean_size": 38.5}, "rev-vdW-DF2 against r²SCAN+rVV10": {"on_each_member's_sign": {"agree": 2, "disagree": 0}, "on_each_pair's_order": {"agree": 1, "disagree": 0}, "mean_difference": -0.07, "mean_absolute_difference_as_percent_of_the_mean_size": 4.0, "mean_absolute_difference_in_changes_between_members_as_percent_of_their_mean_size": 7.7}, "ωB97M-V against r²SCAN+rVV10": {"on_each_member's_sign": {"agree": 2, "disagree": 0}, "on_each_pair's_order": {"agree": 1, "disagree": 0}, "mean_difference": 0.185, "mean_absolute_difference_as_percent_of_the_mean_size": 10.7, "mean_absolute_difference_in_changes_between_members_as_percent_of_their_mean_size": 19.2}, "CCSD(T) on a cluster against r²SCAN+rVV10": {"on_each_member's_sign": {"agree": 2, "disagree": 0}, "on_each_pair's_order": {"agree": 1, "disagree": 0}, "mean_difference": 0.32, "mean_absolute_difference_as_percent_of_the_mean_size": 18.5, "mean_absolute_difference_in_changes_between_members_as_percent_of_their_mean_size": 38.5}, "RPBE against r²SCAN+rVV10": {"on_each_member's_sign": {"agree": 2, "disagree": 0}, "on_each_pair's_order": {"agree": 1, "disagree": 0}, "mean_difference": 0.13, "mean_absolute_difference_as_percent_of_the_mean_size": 7.5, "mean_absolute_difference_in_changes_between_members_as_percent_of_their_mean_size": 69.2}}}, {"quantity": "the largest rise on the whole way from the reactants to the products, any desorption included, in eV", "methods_and_checks": ["Plane-wave PAW DFT on slabs in the DFT code, with no zero-point terms. A learned potential proposed the structures, r²SCAN+rVV10 converged them, and any other method is a single point on those. Where 17 saddles from the same search were set against experiments, mostly for small molecules on silicon and metals, r²SCAN+rVV10's energy from the gas was off by 0.38 eV on average (70% of their mean size), and too low in 16. Against seven measured activation energies of eliminations from silanes, halodisilanes and germanes in the gas, r²SCAN+rVV10 with zero-point terms was off by 0.18 eV on average (8%), and missed our mark on the changes between like reactions (0.28 eV off, or about 100% of their mean size). On those molecules ωB97M-V (7%) and CCSD(T) (5%) met our marks. The highest step of one atom's removal didn't predict the measured activation energies of eight whole etches of Si and SiO₂, and missed our mark. Three of those, all by halogens or their atoms, had a stage for which no path to a stable product was found, and the other five were off by 0.8 eV on average (about 80%). RPBE has no dispersion term, so can put a state that dispersion binds, as it does a large adsorbed molecule, far too high. The methods' agreement is therefore also counted without it. A value “on a cluster” is a hybrid's on the slab, corrected to the named method on a cluster that is cut from it, and so isn't independent of that hybrid's."], "members": [{"member": "HCl", "r²SCAN+rVV10": 1.6, "CCSD(T) on a cluster": 1.87, "HSE06-D3(BJ)": 1.67, "rev-vdW-DF2": 1.54, "RPBE": 1.88, "ωB97M-V": 1.76}, {"member": "HF", "r²SCAN+rVV10": 1.86, "CCSD(T) on a cluster": 2.23, "HSE06-D3(BJ)": 2.03, "rev-vdW-DF2": 1.78, "RPBE": 1.9, "ωB97M-V": 2.07}], "agreement": {"margin": 0.03, "all methods but CCSD(T) on a cluster and RPBE": {"on_each_member's_sign": {"agree": 2, "disagree": 0}, "on_each_pair's_order": {"agree": 1, "disagree": 0}}, "all methods": {"on_each_member's_sign": {"agree": 2, "disagree": 0}, "on_each_pair's_order": {"agree": 0, "disagree": 0, "too_close_to_tell": 1}}, "HSE06-D3(BJ) against r²SCAN+rVV10": {"on_each_member's_sign": {"agree": 2, "disagree": 0}, "on_each_pair's_order": {"agree": 1, "disagree": 0}, "mean_difference": 0.12, "mean_absolute_difference_as_percent_of_the_mean_size": 6.9, "mean_absolute_difference_in_changes_between_members_as_percent_of_their_mean_size": 38.5}, "rev-vdW-DF2 against r²SCAN+rVV10": {"on_each_member's_sign": {"agree": 2, "disagree": 0}, "on_each_pair's_order": {"agree": 1, "disagree": 0}, "mean_difference": -0.07, "mean_absolute_difference_as_percent_of_the_mean_size": 4.0, "mean_absolute_difference_in_changes_between_members_as_percent_of_their_mean_size": 7.7}, "ωB97M-V against r²SCAN+rVV10": {"on_each_member's_sign": {"agree": 2, "disagree": 0}, "on_each_pair's_order": {"agree": 1, "disagree": 0}, "mean_difference": 0.185, "mean_absolute_difference_as_percent_of_the_mean_size": 10.7, "mean_absolute_difference_in_changes_between_members_as_percent_of_their_mean_size": 19.2}, "CCSD(T) on a cluster against r²SCAN+rVV10": {"on_each_member's_sign": {"agree": 2, "disagree": 0}, "on_each_pair's_order": {"agree": 1, "disagree": 0}, "mean_difference": 0.32, "mean_absolute_difference_as_percent_of_the_mean_size": 18.5, "mean_absolute_difference_in_changes_between_members_as_percent_of_their_mean_size": 38.5}, "RPBE against r²SCAN+rVV10": {"on_each_member's_sign": {"agree": 2, "disagree": 0}, "on_each_pair's_order": {"agree": 0, "disagree": 0, "too_close_to_tell": 1}, "mean_difference": 0.16, "mean_absolute_difference_as_percent_of_the_mean_size": 9.2, "mean_absolute_difference_in_changes_between_members_as_percent_of_their_mean_size": 92.3}}}, {"quantity": "the saddle's energy from the gas, in eV", "methods_and_checks": ["Plane-wave PAW DFT on slabs in the DFT code, with no zero-point terms. A learned potential proposed the structures, r²SCAN+rVV10 converged them, and any other method is a single point on those. Where 17 saddles from the same search were set against experiments, mostly for small molecules on silicon and metals, r²SCAN+rVV10's energy from the gas was off by 0.38 eV on average (70% of their mean size), and too low in 16. Against seven measured activation energies of eliminations from silanes, halodisilanes and germanes in the gas, r²SCAN+rVV10 with zero-point terms was off by 0.18 eV on average (8%), and missed our mark on the changes between like reactions (0.28 eV off, or about 100% of their mean size). On those molecules ωB97M-V (7%) and CCSD(T) (5%) met our marks. The highest step of one atom's removal didn't predict the measured activation energies of eight whole etches of Si and SiO₂, and missed our mark. Three of those, all by halogens or their atoms, had a stage for which no path to a stable product was found, and the other five were off by 0.8 eV on average (about 80%). RPBE has no dispersion term, so can put a state that dispersion binds, as it does a large adsorbed molecule, far too high. The methods' agreement is therefore also counted without it. A value “on a cluster” is a hybrid's on the slab, corrected to the named method on a cluster that is cut from it, and so isn't independent of that hybrid's."], "members": [{"member": "HCl", "r²SCAN+rVV10": 1.46, "CCSD(T) on a cluster": 1.71, "HSE06-D3(BJ)": 1.49, "rev-vdW-DF2": 1.4, "RPBE": 1.88, "ωB97M-V": 1.61}, {"member": "HF", "r²SCAN+rVV10": 1.7, "CCSD(T) on a cluster": 2.11, "HSE06-D3(BJ)": 1.88, "rev-vdW-DF2": 1.63, "RPBE": 1.91, "ωB97M-V": 1.94}], "agreement": {"margin": 0.03, "all methods but CCSD(T) on a cluster and RPBE": {"on_each_member's_sign": {"agree": 2, "disagree": 0}, "on_each_pair's_order": {"agree": 1, "disagree": 0}}, "all methods": {"on_each_member's_sign": {"agree": 2, "disagree": 0}, "on_each_pair's_order": {"agree": 0, "disagree": 0, "too_close_to_tell": 1}}, "HSE06-D3(BJ) against r²SCAN+rVV10": {"on_each_member's_sign": {"agree": 2, "disagree": 0}, "on_each_pair's_order": {"agree": 1, "disagree": 0}, "mean_difference": 0.105, "mean_absolute_difference_as_percent_of_the_mean_size": 6.6, "mean_absolute_difference_in_changes_between_members_as_percent_of_their_mean_size": 62.5}, "rev-vdW-DF2 against r²SCAN+rVV10": {"on_each_member's_sign": {"agree": 2, "disagree": 0}, "on_each_pair's_order": {"agree": 1, "disagree": 0}, "mean_difference": -0.065, "mean_absolute_difference_as_percent_of_the_mean_size": 4.1, "mean_absolute_difference_in_changes_between_members_as_percent_of_their_mean_size": 4.2}, "ωB97M-V against r²SCAN+rVV10": {"on_each_member's_sign": {"agree": 2, "disagree": 0}, "on_each_pair's_order": {"agree": 1, "disagree": 0}, "mean_difference": 0.195, "mean_absolute_difference_as_percent_of_the_mean_size": 12.3, "mean_absolute_difference_in_changes_between_members_as_percent_of_their_mean_size": 37.5}, "CCSD(T) on a cluster against r²SCAN+rVV10": {"on_each_member's_sign": {"agree": 2, "disagree": 0}, "on_each_pair's_order": {"agree": 1, "disagree": 0}, "mean_difference": 0.33, "mean_absolute_difference_as_percent_of_the_mean_size": 20.9, "mean_absolute_difference_in_changes_between_members_as_percent_of_their_mean_size": 66.7}, "RPBE against r²SCAN+rVV10": {"on_each_member's_sign": {"agree": 2, "disagree": 0}, "on_each_pair's_order": {"agree": 0, "disagree": 0, "too_close_to_tell": 1}, "mean_difference": 0.315, "mean_absolute_difference_as_percent_of_the_mean_size": 19.9, "mean_absolute_difference_in_changes_between_members_as_percent_of_their_mean_size": 87.5}}}, {"quantity": "the adsorption energy, in eV", "methods_and_checks": ["Plane-wave PAW DFT on slabs in the DFT code, with no zero-point terms. A learned potential proposed the structures, r²SCAN+rVV10 converged them, and any other method is a single point on those. Where 17 saddles from the same search were set against experiments, mostly for small molecules on silicon and metals, r²SCAN+rVV10's energy from the gas was off by 0.38 eV on average (70% of their mean size), and too low in 16. Against seven measured activation energies of eliminations from silanes, halodisilanes and germanes in the gas, r²SCAN+rVV10 with zero-point terms was off by 0.18 eV on average (8%), and missed our mark on the changes between like reactions (0.28 eV off, or about 100% of their mean size). On those molecules ωB97M-V (7%) and CCSD(T) (5%) met our marks. The highest step of one atom's removal didn't predict the measured activation energies of eight whole etches of Si and SiO₂, and missed our mark. Three of those, all by halogens or their atoms, had a stage for which no path to a stable product was found, and the other five were off by 0.8 eV on average (about 80%). RPBE has no dispersion term, so can put a state that dispersion binds, as it does a large adsorbed molecule, far too high. The methods' agreement is therefore also counted without it. A value “on a cluster” is a hybrid's on the slab, corrected to the named method on a cluster that is cut from it, and so isn't independent of that hybrid's."], "members": [{"member": "HCl", "r²SCAN+rVV10": -0.14, "CCSD(T) on a cluster": -0.15, "HSE06-D3(BJ)": -0.18, "rev-vdW-DF2": -0.14, "RPBE": 0.06, "ωB97M-V": -0.15}, {"member": "HF", "r²SCAN+rVV10": -0.16, "CCSD(T) on a cluster": -0.12, "HSE06-D3(BJ)": -0.15, "rev-vdW-DF2": -0.15, "RPBE": 0.01, "ωB97M-V": -0.13}], "agreement": {"margin": 0.03, "all methods but CCSD(T) on a cluster and RPBE": {"on_each_member's_sign": {"agree": 2, "disagree": 0}, "on_each_pair's_order": {"agree": 0, "disagree": 0, "too_close_to_tell": 1}}, "all methods": {"on_each_member's_sign": {"agree": 0, "disagree": 1, "too_close_to_tell": 1}, "on_each_pair's_order": {"agree": 0, "disagree": 0, "too_close_to_tell": 1}}, "HSE06-D3(BJ) against r²SCAN+rVV10": {"on_each_member's_sign": {"agree": 2, "disagree": 0}, "on_each_pair's_order": {"agree": 0, "disagree": 0, "too_close_to_tell": 1}, "mean_difference": -0.015, "mean_absolute_difference_as_percent_of_the_mean_size": 16.7, "mean_absolute_difference_in_changes_between_members_as_percent_of_their_mean_size": null}, "rev-vdW-DF2 against r²SCAN+rVV10": {"on_each_member's_sign": {"agree": 2, "disagree": 0}, "on_each_pair's_order": {"agree": 0, "disagree": 0, "too_close_to_tell": 1}, "mean_difference": 0.005, "mean_absolute_difference_as_percent_of_the_mean_size": 3.3, "mean_absolute_difference_in_changes_between_members_as_percent_of_their_mean_size": null}, "ωB97M-V against r²SCAN+rVV10": {"on_each_member's_sign": {"agree": 2, "disagree": 0}, "on_each_pair's_order": {"agree": 0, "disagree": 0, "too_close_to_tell": 1}, "mean_difference": 0.01, "mean_absolute_difference_as_percent_of_the_mean_size": 13.3, "mean_absolute_difference_in_changes_between_members_as_percent_of_their_mean_size": null}, "CCSD(T) on a cluster against r²SCAN+rVV10": {"on_each_member's_sign": {"agree": 2, "disagree": 0}, "on_each_pair's_order": {"agree": 0, "disagree": 0, "too_close_to_tell": 1}, "mean_difference": 0.015, "mean_absolute_difference_as_percent_of_the_mean_size": 16.7, "mean_absolute_difference_in_changes_between_members_as_percent_of_their_mean_size": null}, "RPBE against r²SCAN+rVV10": {"on_each_member's_sign": {"agree": 0, "disagree": 1, "too_close_to_tell": 1}, "on_each_pair's_order": {"agree": 0, "disagree": 0, "too_close_to_tell": 1}, "mean_difference": 0.185, "mean_absolute_difference_as_percent_of_the_mean_size": 123.3, "mean_absolute_difference_in_changes_between_members_as_percent_of_their_mean_size": null}}}, {"quantity": "the reaction energy, in eV", "methods_and_checks": ["Plane-wave PAW DFT on slabs in the DFT code, with no zero-point terms. A learned potential proposed the structures, r²SCAN+rVV10 converged them, and any other method is a single point on those. Where 17 saddles from the same search were set against experiments, mostly for small molecules on silicon and metals, r²SCAN+rVV10's energy from the gas was off by 0.38 eV on average (70% of their mean size), and too low in 16. Against seven measured activation energies of eliminations from silanes, halodisilanes and germanes in the gas, r²SCAN+rVV10 with zero-point terms was off by 0.18 eV on average (8%), and missed our mark on the changes between like reactions (0.28 eV off, or about 100% of their mean size). On those molecules ωB97M-V (7%) and CCSD(T) (5%) met our marks. The highest step of one atom's removal didn't predict the measured activation energies of eight whole etches of Si and SiO₂, and missed our mark. Three of those, all by halogens or their atoms, had a stage for which no path to a stable product was found, and the other five were off by 0.8 eV on average (about 80%). RPBE has no dispersion term, so can put a state that dispersion binds, as it does a large adsorbed molecule, far too high. The methods' agreement is therefore also counted without it. A value “on a cluster” is a hybrid's on the slab, corrected to the named method on a cluster that is cut from it, and so isn't independent of that hybrid's."], "members": [{"member": "HCl", "r²SCAN+rVV10": -0.21, "CCSD(T) on a cluster": -0.14, "HSE06-D3(BJ)": -0.04, "rev-vdW-DF2": -0.17, "RPBE": -0.4, "ωB97M-V": -0.2}, {"member": "HF", "r²SCAN+rVV10": -0.04, "CCSD(T) on a cluster": 0.06, "HSE06-D3(BJ)": 0.21, "rev-vdW-DF2": 0.0, "RPBE": -0.22, "ωB97M-V": -0.02}], "agreement": {"margin": 0.03, "all methods but CCSD(T) on a cluster and RPBE": {"on_each_member's_sign": {"agree": 1, "disagree": 1}, "on_each_pair's_order": {"agree": 1, "disagree": 0}}, "all methods": {"on_each_member's_sign": {"agree": 1, "disagree": 1}, "on_each_pair's_order": {"agree": 1, "disagree": 0}}, "HSE06-D3(BJ) against r²SCAN+rVV10": {"on_each_member's_sign": {"agree": 1, "disagree": 1}, "on_each_pair's_order": {"agree": 1, "disagree": 0}, "mean_difference": 0.21, "mean_absolute_difference_as_percent_of_the_mean_size": 168.0, "mean_absolute_difference_in_changes_between_members_as_percent_of_their_mean_size": 47.1}, "rev-vdW-DF2 against r²SCAN+rVV10": {"on_each_member's_sign": {"agree": 1, "disagree": 0, "too_close_to_tell": 1}, "on_each_pair's_order": {"agree": 1, "disagree": 0}, "mean_difference": 0.04, "mean_absolute_difference_as_percent_of_the_mean_size": 32.0, "mean_absolute_difference_in_changes_between_members_as_percent_of_their_mean_size": 0.0}, "ωB97M-V against r²SCAN+rVV10": {"on_each_member's_sign": {"agree": 1, "disagree": 0, "too_close_to_tell": 1}, "on_each_pair's_order": {"agree": 1, "disagree": 0}, "mean_difference": 0.015, "mean_absolute_difference_as_percent_of_the_mean_size": 12.0, "mean_absolute_difference_in_changes_between_members_as_percent_of_their_mean_size": 5.9}, "CCSD(T) on a cluster against r²SCAN+rVV10": {"on_each_member's_sign": {"agree": 1, "disagree": 1}, "on_each_pair's_order": {"agree": 1, "disagree": 0}, "mean_difference": 0.085, "mean_absolute_difference_as_percent_of_the_mean_size": 68.0, "mean_absolute_difference_in_changes_between_members_as_percent_of_their_mean_size": 17.6}, "RPBE against r²SCAN+rVV10": {"on_each_member's_sign": {"agree": 2, "disagree": 0}, "on_each_pair's_order": {"agree": 1, "disagree": 0}, "mean_difference": -0.185, "mean_absolute_difference_as_percent_of_the_mean_size": 148.0, "mean_absolute_difference_in_changes_between_members_as_percent_of_their_mean_size": 5.9}}}]}